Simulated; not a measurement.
{"formula": "La2Pt6Sb", "space_group": "C2/m", "property": "orbital make-up of the electronic states", "method": {"name": "r²SCAN, with Löwdin's projections of the states", "program": "our DFT code", "known_error": "In our tests on 61 crystals, our DFT code and VASP agreed within 0.05 eV on a centre and 1 point on a share nine times in ten, but another choice of orbitals often changes a share by 10 to 60% of itself, and typically moves a centre by 0.1 eV, or by 0.3 for an early metal's d and 0.7 for a metal's p."}, "notes": ["Our DFT code projects the states on free atoms' orbitals, made orthogonal by Löwdin's method, and our own script averages over energy, so counts and shares are approximate.", "A shell's centre is the mean energy of the middle 80% of its filled states, over all its element's atoms, and its marks are the means around their 10% and 90% points. Its count includes its share of the bonds, so a formally empty shell has one too.", "Energies are from the Fermi level, and states are counted down to −12 eV, or −17 for La 5d, Sb 5s and Sb 5p. A shell may have gaps between its marks, so its centre is a mean and needn't be a level. Weight in a distant band can pull a mark far out, and the centre too.", "Densities of states are of both spins, and are converged to about 5%, except beside narrow peaks and in dips. Those at the Fermi level are averaged over about 0.1 eV, so beside a steep edge they take in its tail.", "The rest of the states lies in shells that aren't named, such as most elements' outer s, or in no orbital, as between the atoms. Most metals' empty p shells aren't projected on, so their neighbours' counts and shares take in part of that weight.", "The d shell of La is wide enough to take in part of the neighbours' states, so its weight in the filled states and at the Fermi level can be too high.", "The f shell of La is empty in the free atom, so its count is mixed in from other states, and its weight in the filled states and at the Fermi level depends much on the projection.", "These states are calculated without spin–orbit coupling, which would split Pt 5d and Sb 5p."], "values": {"filled_shells": {"La 5d": {"electrons_per_atom": 2.1, "centre_eV": -3.44, "lower_mark_eV": -6.5, "upper_mark_eV": -0.9}, "La 4f": {"electrons_per_atom": 0.2, "centre_eV": -2.62, "lower_mark_eV": -4.9, "upper_mark_eV": -0.7}, "Pt 5d": {"electrons_per_atom": 9.0, "centre_eV": -3.41, "lower_mark_eV": -5.4, "upper_mark_eV": -1.5}, "Sb 5s": {"electrons_per_atom": 1.4, "centre_eV": -10.83, "lower_mark_eV": -11.6, "upper_mark_eV": -3.8}, "Sb 5p": {"electrons_per_atom": 3.2, "centre_eV": -4.78, "lower_mark_eV": -7.2, "upper_mark_eV": -1.1}}, "states_at_the_fermi_level_per_eV_per_atom": 0.39, "mean_states_per_eV_per_atom_in_ranges_from_the_fermi_level": {"−1.5 to 0 eV": 0.55, "−0.3 to 0 eV": 0.38, "0 to 0.3 eV": 0.48, "0 to 1.5 eV": 0.49}, "shares_at_the_fermi_level_percent": {"Pt 5d": 47, "La 5d": 17, "Sb 5p": 11, "La 4f": 2, "Sb 5s": 2, "the rest": 21}, "states_at_the_fermi_level_per_eV_per_atom_of_its_element": {"La 5d": 0.3, "La 4f": 0.042, "Pt 5d": 0.28, "Sb 5s": 0.055, "Sb 5p": 0.39}}, "structure": {"cell": {"a": 10.009, "b": 5.752, "c": 6.465, "beta": 103.58}, "sites": [["La", "4i", 0.363, 0, 0.1638], ["Pt", "4i", 0.12, 0, 0.6794], ["Pt", "8j", 0.1426, 0.2586, 0.3184], ["Sb", "2a", 0, 0, 0]], "relaxed_in": "r²SCAN", "starting_structure": "a calculated one from the Alexandria database"}, "ground_state": {"method": "r²SCAN", "program": "our DFT code", "energy_above_hull_meV_per_atom": 48, "magnetic_order": "none"}, "notes_on_the_results": {"notes": ["Within 1.5 eV of the Fermi level the density of states, per eV and atom and averaged over about 0.1 eV, is highest (1.06) at the lower end of that range. Within 1.5 eV of the Fermi level it is lowest (0.36) at −0.20 eV."]}, "run_times": {"this_property": ["Our DFT code, r²SCAN single point with density of states (9 atoms, 294 k-points, 2,156-point k-mesh for the density of states): 45 s on 16 vCPUs (AMD EPYC)."]}}